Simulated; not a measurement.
{"formula": "CsHoZnTe3", "space_group": "Cmcm", "property": "dielectric response", "method": {"name": "r²SCAN perturbation theory for the field, and r²SCAN+rVV10 finite displacements for the vibrations, at 0 K", "program": "our DFT code", "known_error": "In our tests against measurements, in r²SCAN, electronic permittivities of main-group and closed-shell compounds were typically 4% too high (65 crystals), and static ones under 20 were 4% off (85, mostly measured at room temperature), but no tested crystal had 4f in the core without being an oxide."}, "notes": ["The indices and the reflectance, at normal incidence, hold well below the gap and above the vibrations, and the polarisability is by Clausius and Mossotti's relation. A single permittivity is a mean over directions, and the single index and the reflectance follow from the mean electronic permittivity. The principal indices are listed lowest first, and the birefringence is their spread.", "Tensors have x along a and y in the plane of a and b, and a Born tensor is that of the atom at its site's listed position, with a row for each direction of the field. An element's sites are numbered in the structure's order.", "The listed frequencies are harmonic, at Γ and transverse, with each degenerate set given once. Stability away from Γ wasn't calculated.", "The values leave out spin–orbit coupling.", "The remaining notes are on the crystal's structure and ground state.", "Ho is calculated as trivalent, with its 4f electrons held in the core, so their moment and levels are left out. Its PAW file is pslibrary's, regenerated with an added f projector that was set by agreement with VASP.", "The gap in r²SCAN+rVV10 is typically 20 to 30% too narrow, by our tests.", "With spin–orbit coupling a gap in r²SCAN+rVV10 is usually too narrow, so it needn't be nearer the real one than the gap without.", "The ground state's values with spin–orbit coupling are our DFT code's without it, plus the changes that VASP finds in r²SCAN, since our DFT code can't add it with our PAW files that hold 4f electrons in the core."], "caution": "The crystal's structure or ground state is in some doubt; see the notes after the results.", "structure": {"cell": {"a": 4.364, "b": 16.744, "c": 11.568}, "sites": [["Cs", "4c", 0, 0.2554, 0.25], ["Ho", "4a", 0, 0, 0], ["Zn", "4c", 0, 0.5402, 0.25], ["Te", "4c", 0, 0.9419, 0.25], ["Te", "8f", 0, 0.3775, 0.5562]], "relaxed_in": "r²SCAN+rVV10", "starting_structure": "a measured one from the Crystallography Open Database"}, "values": {"static_permittivity": 11.4, "electronic_permittivity": 6.11, "ionic_permittivity": 5.31, "refractive_index": 2.47, "principal_refractive_indices": [2.19, 2.599, 2.605], "birefringence": 0.414, "reflectance_below_the_gap": 0.18, "electronic_polarisability_Å3_per_formula_unit": 31.8, "static_permittivity_tensor": [[13.4, 0, 0], [0, 7.14, 0], [0, 0, 13.7]], "electronic_permittivity_tensor": [[6.76, 0, 0], [0, 4.8, 0], [0, 0, 6.78]], "born_charges_e": [{"site": "Cs", "mean": 1.43, "tensor": [[1.09, 0, 0], [0, 1.93, 0], [0, 0, 1.27]]}, {"site": "Ho", "mean": 3.56, "tensor": [[4.47, 0, 0], [0, 1.63, 0.44], [0, 0.49, 4.59]]}, {"site": "Zn", "mean": 1.54, "tensor": [[1.97, 0, 0], [0, 0.75, 0], [0, 0, 1.9]]}, {"site": "Te1", "mean": -2.22, "tensor": [[-2.27, 0, 0], [0, -1.13, 0], [0, 0, -3.26]]}, {"site": "Te2", "mean": -2.16, "tensor": [[-2.64, 0, 0], [0, -1.59, 0.06], [0, 0.11, -2.25]]}], "infrared_active_frequencies_cm-1": [29, 54, 59, 60, 64, 67, 70, 99, 105, 123, 125, 128, 137, 142, 184, 190], "permittivity_that_each_adds": [0.09, 0.0, 0.01, 0.07, 0.0, 0.89, 0.58, 0.0, 1.7, 0.02, 0.92, 0.46, 0.29, 0.1, 0.09, 0.11], "other_optical_frequencies_cm-1": [39, 42, 45, 48, 61, 63, 66, 93, 96, 105, 109, 117, 126, 127, 137, 163, 189], "highest_polar_longitudinal_frequency_cm-1": 198}, "ground_state": {"method": "r²SCAN+rVV10", "program": "our DFT code", "energy_above_hull_meV_per_atom": 0, "magnetic_order_without_4f_moments": "none"}, "notes_on_the_results": {"notes": ["Of the 5.31 that the ions add to the mean permittivity, 1.70 comes from the vibration at 105 cm⁻¹ (kinetic energy 50% Te and 48% Ho), 0.92 from that at 125 cm⁻¹ (45% Ho, 43% Te and 12% Zn) and 0.89 from that at 67 cm⁻¹ (47% Te, 31% Ho and 15% Zn). The polar vibrations' mean frequency, weighted by what each adds and taken over inverse squares, is 93 cm⁻¹. That leaves out those under 60 cm⁻¹, which together add only 0.10.", "The lowest optical vibration's kinetic energy is 39% Te, 30% Ho and 30% Cs, and the highest one's 64% Zn and 28% Te.", "The structure's symmetry forbids piezoelectricity.", "The remaining notes are on the crystal's structure and ground state.", "The ground state's band edges weren't searched for again with spin–orbit coupling, so its gap with that may be too wide."]}, "run_times": {"this_property": ["Our DFT code, r²SCAN+rVV10 finite-difference Γ-point phonons with their ground state (12 atoms, 48 k-points): 6.0 min on 16 vCPUs (AMD EPYC).", "Our DFT code, r²SCAN DFPT permittivity and Born charges with their ground state (12 atoms, 48 k-points, 768-point k-mesh for the field's response in a reduced basis): 4.5 min on 16 vCPUs (AMD EPYC).", "Together these used 2.8 vCPU-hours."]}}